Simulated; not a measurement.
{"formula": "Ni6Pd2N", "space_group": "Fm-3m", "property": "magnetic ordering temperature, exchange couplings and magnons", "method": {"name": "r²SCAN linear response, with a classical Monte Carlo", "program": "The DFT code and UppASD 6.0.2"}, "notes": ["The spins are turned slightly, with all the electrons free to relax, and the energy is mapped on E = −Σ J e·e over pairs of unit vectors, so a positive J favours parallel spins.", "The Curie–Weiss temperature is much rougher than an ordering temperature, and can have the wrong sign where couplings compete.", "A coupling's neighbours are the number of such pairs that an atom of its first site has, on average.", "The remaining notes are on the crystal's structure and ground state.", "r²SCAN can give a metal moments that are too large, or that the real one lacks, and can choose the wrong order."], "caution": "Some of these results are doubtful; see the notes after them.", "values": {"curie_temperature_K": 271, "mean_field_temperature_K": 382, "curie_weiss_temperature_K": 276, "model_keeps_the_order": true, "magnon_bandwidth_meV": 1100, "spin_wave_stiffness_meV_Å2": 242, "exchange_stiffness_pJ_per_m": 4.3, "mean_spins_with_what_they_induce_μB": {"Ni": 0.63, "Pd": 0.29}, "chief_couplings": [{"pair": "Ni–Ni", "distance_Å": 2.53, "neighbours": 4, "J_meV": 9.5}, {"pair": "Ni–Ni", "distance_Å": 2.68, "neighbours": 4, "J_meV": -2.5}, {"pair": "Ni–Ni", "distance_Å": 3.57, "neighbours": 1, "J_meV": -0.8}, {"pair": "Ni–Ni", "distance_Å": 3.68, "neighbours": 4, "J_meV": 3.7}, {"pair": "Ni–Ni", "distance_Å": 3.79, "neighbours": 1, "J_meV": -9.6}, {"pair": "Ni–Ni", "distance_Å": 4.51, "neighbours": 16, "J_meV": -0.6}, {"pair": "Ni–Ni", "distance_Å": 5.21, "neighbours": 4, "J_meV": 2.2}, {"pair": "Ni–Ni", "distance_Å": 5.21, "neighbours": 8, "J_meV": -0.1}, {"pair": "Ni–Pd", "distance_Å": 2.6, "neighbours": 4, "J_meV": 11.3}, {"pair": "Pd–Pd", "distance_Å": 3.68, "neighbours": 6, "J_meV": -1.4}]}, "structure": {"cell": {"a": 7.365}, "sites": [["Ni", "24e", 0.2573, 0, 0], ["Pd", "8c", 0.25, 0.25, 0.25], ["N", "4a", 0, 0, 0]], "relaxed_in": "r²SCAN", "starting_structure": "a calculated one from the Alexandria database"}, "ground_state": {"method": "r²SCAN", "program": "dft", "energy_above_hull_meV_per_atom": 61, "magnetic_order": "ferromagnetic"}, "notes_on_the_results": {"notes": ["In this calculation it is a metal.", "All of one atom's couplings add up to: Ni +78.6, Pd +140 meV. The model fades them out between 12 and 24 Å, and each sum is of the faded ones, though the chief couplings are given whole.", "In the model this order is stable against every small turn, so no spiral, canting or other order lies lower.", "Moments this small change their size as they turn, which the model leaves out, so the temperatures may be wrong by a factor of two or more. Couplings that oppose this order cancel 40% of those that favour it. The Monte Carlo's figure is sensitive to errors in that share.", "The magnons are from linear spin-wave theory without anisotropy. The higher magnons would be broadened by the electrons' spin flips. The model holds these small moments at a fixed size, so its magnons may be far off.", "The response is on a k-mesh of 1,024 points, with a smearing of 0.1 eV.", "A metal's distant couplings converge slowly. In our test on 142 metals of up to 16 atoms, by the force theorem, a k-mesh 1.5 times as fine, with the couplings faded out by 36 Å, changed the mean-field temperature by a median 1%. It changed those stiffnesses and magnon speeds that we would give as values by a median 3%, and one in ten by over 14%, and it reversed the order's stability against small turns in 9 of the metals."]}, "run_times": {"this_property": ["r²SCAN single point (9 atoms, 5×5×5 k-mesh, spin-polarised, light settings): 8 s on 4 vCPUs (AMD EPYC).", "r²SCAN single point with exchange couplings (9 atoms, 1,024 k-points, spin-polarised): 6.1 min on 8 vCPUs (Intel Xeon).", "UppASD, classical Heisenberg Monte Carlo temperature scan with the model's ground state and spin waves (8 spins and 18,576 couplings per cell, supercells of some thousands of spins): 15 min on 4 vCPUs (AMD EPYC).", "Together these used 1.8 vCPU-hours."]}}